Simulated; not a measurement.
{"formula": "ZrSiTe4", "space_group": "Cmc2_1", "property": "large polarons", "method": {"name": "r²SCAN+rVV10, by Fröhlich's model and Feynman's solution of it, from the band masses, the Born charges and the vibrations at Γ, with the response to a field in r²SCAN", "program": "our DFT code", "known_error": "In our tests on six simple semiconductors and halides, the electrons' coupling lay within 20% of the value that follows from measurements in five (listed by Devreese, arXiv:cond-mat/0004497) and was half of it in CuCl (whose measured phonon we took from memory), and holes, edges of d or f bands and compounds of Pb, Bi or Po weren't tested."}, "notes": ["Spin–orbit coupling is left out. Where an edge is made of the levels of Te, other than s levels, it can change that carrier's mass severalfold, and the other values change with the mass.", "Masses are in electron masses, at the polar phonons' energy from each band edge, and α is the Fröhlich coupling. The model leaves out short-range forces, which can trap a carrier whatever its α.", "Here k is in the reciprocal vectors of the cell that is given.", "The remaining notes are on the crystal's structure and ground state.", "Without spin–orbit coupling, a narrow gap in r²SCAN+rVV10 of a compound of Sb, Te, Hg or Tl can be too wide as well as too narrow."], "caution": "Some of these results are doubtful; see the notes after them.", "values": {"electron_frohlich_coupling": 0.223, "electron_polaron_binding_meV": 4.3, "electron_polaron_mass_m_e": 0.39, "hole_frohlich_coupling": 0.269, "hole_polaron_binding_meV": 5.3, "hole_polaron_mass_m_e": 0.52, "mean_longitudinal_polar_phonon_meV": 19}, "structure": {"cell": {"a": 3.977, "b": 16.096, "c": 10.984}, "sites": [["Zr", "4a", 0, 0.1546, 0], ["Si", "4a", 0, 0.2691, 0.1919], ["Te", "4a", 0, 0.1258, 0.7218], ["Te", "4a", 0, 0.2194, 0.4183], ["Te", "4a", 0, 0.3986, 0.6863], ["Te", "4a", 0, 0.4807, 0.4676]], "relaxed_in": "r²SCAN+rVV10", "starting_structure": "a calculated one from the Alexandria database"}, "ground_state": {"method": "r²SCAN+rVV10", "program": "our DFT code", "energy_above_hull_meV_per_atom": 14, "magnetic_order": "none"}, "repeats": [{"of": "large polarons", "report": ["Large polarons: not repeated. In r²SCAN+rVV10 the least direct gap is only 0.56 eV, and under 1 eV VASP's response needs more k-points than we give it time for."]}], "notes_on_the_results": {"notes": ["ε∞ is 12.91 and ε₀ is 15.6, and 1/ε∞ − 1/ε₀, as a mean over directions, is 0.0129. The longitudinal polar modes that screen most lie between 7 and 37 meV. One mean stands for them only roughly.", "Electrons, at the zone-boundary point k = (0, 0, 0.5): the conductivity mass is 0.38, and α uses ⟨√m⟩² = 0.39, over 2 bands. Summed over the polar modes, α is 0.22, and with a mean phonon of 19 meV the length √(ħ/2mω) is 22.6 Å. The polaron is bound by 4.3 meV, and its mass is 0.39. By direction and band, the masses run from about 0.24 to 0.84 or more, so one mass stands for them only roughly. Another valley at the zone-boundary point k = (0, 1, 0), 0.06 eV further from the gap, is left out.", "Holes, at the zone-boundary point k = (0, 1, 0): the conductivity mass is 0.50, and α uses ⟨√m⟩² = 0.54. Summed over the polar modes, α is 0.27, and with a mean phonon of 19 meV the length √(ħ/2mω) is 19.1 Å. The polaron is bound by 5.3 meV, and its mass is 0.52. By direction and band, the masses run from about 0.29 to 0.96 or more, so one mass stands for them only roughly.", "With so narrow a calculated gap, ε∞ and a light band's mass can be far off, and the polarons' values with them."]}, "run_times": {"this_property": ["Our DFT code, r²SCAN+rVV10 finite-difference Γ-point phonons with their ground state (12 atoms, 120 k-points): 5.8 min on 16 vCPUs (Intel Xeon).", "Our DFT code, r²SCAN DFPT permittivity and Born charges with their ground state (12 atoms, 120 k-points, 810-point k-mesh for the density and further k-points of its own for the field's response): 4.3 min on 16 vCPUs (Intel Xeon).", "Our DFT code, r²SCAN+rVV10 single point with band energies, 2 runs (12 atoms, 81 k-points, bands at 56 k-points): 13 to 18 s each on 16 vCPUs (Intel Xeon).", "Our DFT code, r²SCAN+rVV10 single point with band energies, 2 runs (12 atoms, 81 k-points, bands at 4 k-points): 34 to 36 s each on 4 vCPUs (Intel Xeon).", "Together these used 2.9 vCPU-hours."]}}